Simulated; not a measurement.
{"formula": "C12H44N4O16P4", "space_group": "P-1", "property": "electric field gradients and quadrupole couplings", "method": {"name": "r²SCAN+rVV10", "program": "dft", "known_error": "In our tests on 74 crystals, 83 quadrupole couplings of various elements lay typically 10% from the measured ones, and within 25% four times in five, though small ones can be far off."}, "notes": ["The gradients are for atoms at rest. Vzz is the tensor's principal value of largest size. A coupling is the size of eQVzz/h, for the isotope's tabulated quadrupole moment Q (Stone, IAEA, INDC(NDS)-0833, 2021). A site's number counts its element's sites in the structure's order.", "Our tests had no ²H, and no ¹⁴N in a molecule. Where water or a CH₃, NH₃ or NH₄ group turns, a measured coupling is an average, and can be far smaller.", "The remaining notes are on the crystal's structure and ground state.", "In a crystal of molecules, the gap in r²SCAN+rVV10 was typically 35 to 45% narrower than by G₀W₀ in our tests."], "caution": "Some of these results are doubtful; see the notes after them.", "structure": {"cell": {"a": 8.272, "b": 8.843, "c": 10.842, "alpha": 66.09, "beta": 75.1, "gamma": 62.8}, "sites": [["C", "2i", 0.0256, 0.4475, 0.4525], ["C", "2i", 0.0865, 0.1581, 0.6455], ["C", "2i", 0.209, 0.1593, 0.4157], ["C", "2i", 0.2976, 0.9125, 0.944], ["C", "2i", 0.3729, 0.2554, 0.0528], ["C", "2i", 0.4208, 0.5843, 0.0097], ["H", "2i", 0.0704, 0.2185, 0.7201], ["H", "2i", 0.0431, 0.837, 0.3652], ["H", "2i", 0.0607, 0.7529, 0.8239], ["H", "2i", 0.0279, 0.3141, 0.9516], ["H", "2i", 0.0939, 0.5569, 0.569], ["H", "2i", 0.0894, 0.4504, 0.8254], ["H", "2i", 0.0932, 0.505, 0.3565], ["H", "2i", 0.0929, 0.1345, 0.4125], ["H", "2i", 0.1163, 0.0708, 0.1793], ["H", "2i", 0.1867, 0.0194, 0.6745], ["H", "2i", 0.1731, 0.9128, 0.9273], ["H", "2i", 0.2718, 0.2629, 0.5308], ["H", "2i", 0.293, 0.9052, 0.0474], ["H", "2i", 0.2547, 0.363, 0.0813], ["H", "2i", 0.32, 0.0312, 0.8717], ["H", "2i", 0.2452, 0.2413, 0.3163], ["H", "2i", 0.2951, 0.6032, 0.9797], ["H", "2i", 0.3249, 0.033, 0.4518], ["H", "2i", 0.3669, 0.1254, 0.1144], ["H", "2i", 0.3775, 0.2784, 0.9455], ["H", "2i", 0.3974, 0.58, 0.1147], ["H", "2i", 0.4619, 0.7571, 0.8225], ["P", "2i", 0.3781, 0.632, 0.6568], ["P", "2i", 0.4308, 0.7345, 0.3609], ["O", "2i", -0.0011, 0.3981, 0.8601], ["O", "2i", 0.0189, 0.1677, 0.1234], ["O", "2i", 0.2247, 0.5963, 0.7531], ["O", "2i", 0.3121, 0.7157, 0.5071], ["O", "2i", 0.3093, 0.8907, 0.2597], ["O", "2i", 0.3876, 0.2784, 0.629], ["O", "2i", 0.4529, 0.7471, 0.6732], ["O", "2i", 0.4499, 0.5548, 0.3412], ["N", "2i", 0.1567, 0.2582, 0.512], ["N", "2i", 0.4553, 0.7493, 0.9231]], "relaxed_in": "r²SCAN+rVV10", "starting_structure": "a measured one from the Crystallography Open Database"}, "values": {"sites": {"C1": {"Vzz_1e21_V_per_m2": 3.63, "asymmetry": 0.37}, "C2": {"Vzz_1e21_V_per_m2": 4.12, "asymmetry": 0.05}, "C3": {"Vzz_1e21_V_per_m2": 3.89, "asymmetry": 0.06}, "C4": {"Vzz_1e21_V_per_m2": 4.3, "asymmetry": 0.1}, "C5": {"Vzz_1e21_V_per_m2": 4.13, "asymmetry": 0.13}, "C6": {"Vzz_1e21_V_per_m2": 3.47, "asymmetry": 0.41}, "H1": {"Vzz_1e21_V_per_m2": 2.6, "asymmetry": 0.09, "isotope": "2H", "quadrupole_coupling_size_MHz": 0.18, "highest_NQR_line_MHz": 0.139}, "H2": {"Vzz_1e21_V_per_m2": 2.71, "asymmetry": 0.07, "isotope": "2H", "quadrupole_coupling_size_MHz": 0.187, "highest_NQR_line_MHz": 0.144}, "H3": {"Vzz_1e21_V_per_m2": 3.36, "asymmetry": 0.13, "isotope": "2H", "quadrupole_coupling_size_MHz": 0.232, "highest_NQR_line_MHz": 0.181}, "H4": {"Vzz_1e21_V_per_m2": 3.52, "asymmetry": 0.12, "isotope": "2H", "quadrupole_coupling_size_MHz": 0.243, "highest_NQR_line_MHz": 0.19}, "H5": {"Vzz_1e21_V_per_m2": 2.59, "asymmetry": 0.07, "isotope": "2H", "quadrupole_coupling_size_MHz": 0.179, "highest_NQR_line_MHz": 0.137}, "H6": {"Vzz_1e21_V_per_m2": 3.82, "asymmetry": 0.12, "isotope": "2H", "quadrupole_coupling_size_MHz": 0.264, "highest_NQR_line_MHz": 0.206}, "H7": {"Vzz_1e21_V_per_m2": 2.63, "asymmetry": 0.1, "isotope": "2H", "quadrupole_coupling_size_MHz": 0.181, "highest_NQR_line_MHz": 0.141}, "H8": {"Vzz_1e21_V_per_m2": 2.75, "asymmetry": 0.08, "isotope": "2H", "quadrupole_coupling_size_MHz": 0.19, "highest_NQR_line_MHz": 0.146}, "H9": {"Vzz_1e21_V_per_m2": 3.61, "asymmetry": 0.12, "isotope": "2H", "quadrupole_coupling_size_MHz": 0.249, "highest_NQR_line_MHz": 0.194}, "H10": {"Vzz_1e21_V_per_m2": 2.69, "asymmetry": 0.08, "isotope": "2H", "quadrupole_coupling_size_MHz": 0.186, "highest_NQR_line_MHz": 0.143}, "H11": {"Vzz_1e21_V_per_m2": 2.57, "asymmetry": 0.09, "isotope": "2H", "quadrupole_coupling_size_MHz": 0.178, "highest_NQR_line_MHz": 0.137}, "H12": {"Vzz_1e21_V_per_m2": 2.23, "asymmetry": 0.06, "isotope": "2H", "quadrupole_coupling_size_MHz": 0.154, "highest_NQR_line_MHz": 0.118}, "H13": {"Vzz_1e21_V_per_m2": 2.63, "asymmetry": 0.09, "isotope": "2H", "quadrupole_coupling_size_MHz": 0.181, "highest_NQR_line_MHz": 0.14}, "H14": {"Vzz_1e21_V_per_m2": 2.57, "asymmetry": 0.07, "isotope": "2H", "quadrupole_coupling_size_MHz": 0.177, "highest_NQR_line_MHz": 0.136}, "H15": {"Vzz_1e21_V_per_m2": 2.68, "asymmetry": 0.08, "isotope": "2H", "quadrupole_coupling_size_MHz": 0.185, "highest_NQR_line_MHz": 0.143}, "H16": {"Vzz_1e21_V_per_m2": 2.84, "asymmetry": 0.09, "isotope": "2H", "quadrupole_coupling_size_MHz": 0.196, "highest_NQR_line_MHz": 0.152}, "H17": {"Vzz_1e21_V_per_m2": 2.65, "asymmetry": 0.09, "isotope": "2H", "quadrupole_coupling_size_MHz": 0.183, "highest_NQR_line_MHz": 0.142}, "H18": {"Vzz_1e21_V_per_m2": 2.75, "asymmetry": 0.09, "isotope": "2H", "quadrupole_coupling_size_MHz": 0.19, "highest_NQR_line_MHz": 0.147}, "H19": {"Vzz_1e21_V_per_m2": 2.6, "asymmetry": 0.09, "isotope": "2H", "quadrupole_coupling_size_MHz": 0.18, "highest_NQR_line_MHz": 0.139}, "H20": {"Vzz_1e21_V_per_m2": 2.72, "asymmetry": 0.1, "isotope": "2H", "quadrupole_coupling_size_MHz": 0.188, "highest_NQR_line_MHz": 0.146}, "H21": {"Vzz_1e21_V_per_m2": 2.62, "asymmetry": 0.08, "isotope": "2H", "quadrupole_coupling_size_MHz": 0.181, "highest_NQR_line_MHz": 0.139}, "H22": {"Vzz_1e21_V_per_m2": 1.99, "asymmetry": 0.01, "isotope": "2H", "quadrupole_coupling_size_MHz": 0.138, "highest_NQR_line_MHz": 0.104}, "P1": {"Vzz_1e21_V_per_m2": -7.41, "asymmetry": 0.71}, "P2": {"Vzz_1e21_V_per_m2": -8.5, "asymmetry": 0.47}, "O1": {"Vzz_1e21_V_per_m2": -13.6, "asymmetry": 0.85, "isotope": "17O", "quadrupole_coupling_size_MHz": 8.41, "highest_NQR_line_MHz": 2.28}, "O2": {"Vzz_1e21_V_per_m2": -13.1, "asymmetry": 0.83, "isotope": "17O", "quadrupole_coupling_size_MHz": 8.13, "highest_NQR_line_MHz": 2.21}, "O3": {"Vzz_1e21_V_per_m2": 8.07, "asymmetry": 0.15, "isotope": "17O", "quadrupole_coupling_size_MHz": 5.0, "highest_NQR_line_MHz": 1.49}, "O4": {"Vzz_1e21_V_per_m2": 12.9, "asymmetry": 0.44, "isotope": "17O", "quadrupole_coupling_size_MHz": 7.98, "highest_NQR_line_MHz": 2.31}, "O5": {"Vzz_1e21_V_per_m2": 8.19, "asymmetry": 0.11, "isotope": "17O", "quadrupole_coupling_size_MHz": 5.07, "highest_NQR_line_MHz": 1.52}, "O6": {"Vzz_1e21_V_per_m2": 7.78, "asymmetry": 0.14, "isotope": "17O", "quadrupole_coupling_size_MHz": 4.82, "highest_NQR_line_MHz": 1.44}, "O7": {"Vzz_1e21_V_per_m2": 8.02, "asymmetry": 0.15, "isotope": "17O", "quadrupole_coupling_size_MHz": 4.96, "highest_NQR_line_MHz": 1.48}, "O8": {"Vzz_1e21_V_per_m2": 13.0, "asymmetry": 0.36, "isotope": "17O", "quadrupole_coupling_size_MHz": 8.04, "highest_NQR_line_MHz": 2.35}, "N1": {"Vzz_1e21_V_per_m2": -3.12, "asymmetry": 0.2, "Vzz_axis": "towards a neighbouring H", "isotope": "14N", "quadrupole_coupling_size_MHz": 1.54, "highest_NQR_line_MHz": 1.23}, "N2": {"Vzz_1e21_V_per_m2": -3.09, "asymmetry": 0.32, "Vzz_axis": "towards a neighbouring H", "isotope": "14N", "quadrupole_coupling_size_MHz": 1.53, "highest_NQR_line_MHz": 1.27}}}, "ground_state": {"method": "r²SCAN+rVV10", "program": "dft", "energy_above_hull_meV_per_atom": 100, "magnetic_order": "none"}, "notes_on_the_results": {"notes": ["By Löwdin's projections, N1's p orbital along the axis of Vzz holds 1.38 electrons, and the two across it 1.22 each on average; N2's p orbital along the axis of Vzz holds 1.38 electrons, and the two across it 1.22 each on average. These counts move charge from anions to cations, so they compare only between sites with like neighbours, and to about 0.03 electron. In our tests an imbalance of under 0.2 electron followed the gradient poorly.", "Where the asymmetry is near 1, Vzz's sign and axis say little.", "The remaining notes are on the crystal's structure and ground state.", "Its volume ends 7% smaller than in the measured structure from which it began. The calculation leaves out thermal and zero-point expansion."]}, "run_times": {"this_property": ["r²SCAN+rVV10 single point with electric field gradients (80 atoms, 80 k-points): 27 s on 16 vCPUs (AMD EPYC).", "r²SCAN+rVV10 single point (80 atoms, 80 k-points): 2.1 min on 16 vCPUs (Intel Xeon).", "Together these used 41 vCPU-minutes."]}}